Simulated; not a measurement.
{"formula": "V8Mo3", "space_group": "C2/m", "property": "optical response and colour of a metal", "method": {"name": "r²SCAN", "program": "dft", "known_error": "In our tests on 21 metals, its reflectance near 633 nm missed the measured one by 4 percentage points in the median, but by 19 to 28 in copper, TiN and AuAl₂, and in an earlier test by 38 in VN."}, "notes": ["The spectrum is that of independent particles, without local fields or spin–orbit coupling. The free electrons' damping isn't calculated, but taken as 0.1 eV. The transitions between bands are smeared by 0.1 eV, and their lifetimes, which would smooth peaks and dips, are left out.", "A reflectance is a flat surface's at normal incidence, and the colour is that of its mirror reflection in daylight. They and ε are means over polarisations. The film is free-standing and has that mean ε, and the sunlight is AM1.5G. The sphere is far smaller than the wavelength, and a value for a range is a mean over photon energy. The dip is the lowest clear local minimum from 390 to 750 nm, and its place is only rough.", "The lowest plasmon is taken as the first energy at which ε₁ rises through zero with an ε₂ under 2, or under 5 if that zero is sharp. The strongest peak of energy loss can lie far higher. Over 8 eV ε₁ often grazes zero, so the plasmon can be many eV wide, and another zero could have counted. Its energy hasn't been tested against measurement."], "caution": "The crystal's structure or ground state is in some doubt; see the notes after the results.", "structure": {"cell": {"a": 12.384, "b": 4.325, "c": 6.53, "beta": 119.44}, "sites": [["V", "4i", 0.0899, 0, 0.4538], ["V", "4i", 0.1814, 0, 0.9148], ["V", "4i", 0.3643, 0, 0.8181], ["V", "4i", 0.4508, 0, 0.2735], ["Mo", "2a", 0, 0, 0], ["Mo", "4i", 0.2764, 0, 0.3638]], "relaxed_in": "r²SCAN", "starting_structure": "a guess, made by putting other elements into another crystal's structure, and relaxing or resizing it with learned potentials"}, "values": {"unscreened_plasma_energy_of_free_electrons_eV": 5.17, "least_unscreened_plasma_energy_over_polarisations_eV": 4.92, "polarisation_of_plasmon_and_onset": "none, as they are those of the mean ε", "lowest_plasmon_eV": 10.91, "interband_onset_eV": null, "reflectance_percent": {"450 nm": 55, "550 nm": 59, "633 nm": 60, "650 nm": 60}, "permittivity_at_633_nm": {"ε1": -1.6, "ε2": 28}, "dip_in_reflectance": {"wavelength_nm": 420, "reflectance_percent": 54}, "interband_ε2": {"0.5 eV": 121, "0.75 eV": 55, "1 eV": 31, "1.25 eV": 27, "1.5 eV": 29, "2 eV": 27, "3 eV": 23, "5 eV": 13}, "plasmonic_quality_−ε1/ε2_at_633_nm": 0.06, "colour_CIELAB": {"L*": 81, "a*": -1, "b*": 3, "C*": 3}, "sunlight_absorbed_by_an_opaque_piece_percent": 34, "daylight_through_a_10_nm_film_percent": 16, "width_of_hyperbolic_range_eV": 0.0, "absorption_of_a_small_sphere_in_water_um2_per_um3": {"400 to 700 nm": 10, "700 to 1350 nm": 4.2}, "mean_interband_ε2_from_800_to_2500_nm": 45}, "ground_state": {"method": "r²SCAN", "program": "dft", "energy_above_hull_meV_per_atom": 6, "magnetic_order": "none"}, "notes_on_the_results": {"notes": ["The free electrons' plasma energy is 5.17 eV (5.4 at 53° from c, 5.2 along b and 4.9 at 24° from a). The mean ε₁ first rises through zero at 2.70 eV, but with an ε₂ of 22 that is too damped to count as a plasmon. The lowest zero that is sharp, or has little loss, is the plasmon at 10.91 eV.", "Up to 8 eV, the mean ε₂ of the transitions between bands has local peaks of 27 at 3.7 eV and 4.9 at 7.6 eV. It is already over 1 at 0.3 eV, the lowest energy that is looked at, so no onset is given. A clear window, in which it stays under 1 just above the plasmon, is looked for only where the plasmon lies under 5 eV.", "At 633 nm, depending on the polarisation, the reflectance runs from 58 to 61%, a contrast of 3 points.", "The absorption of a small sphere of it in water has no strong, clear peak between 0.5 and 5 eV, but rises to 26 μm² per μm³ by 5 eV. The sphere's plasmon needs ε₁ near −3.5 and a small ε₂.", "From 2.56 eV to 2.78 eV, ε₁ is negative for one polarisation and positive for another, and that is the widest of several such stretches. But to count as hyperbolic it has to be larger in size than ε₂ in both, and no such range is 0.05 eV wide. Within that stretch it comes nearest at 2.67 eV, where ε is −1.3 + 23i at 13° from c and 1.3 + 22i along b.", "The remaining notes are on the crystal's structure and ground state.", "Learned potentials relaxed some other structures of this formula and put them higher, and DFT didn't calculate them, so one may still be lower."]}, "run_times": {"this_property": ["r²SCAN single point with independent-particle optics (11 atoms, 384 k-points, 178 bands, k·p interpolation between the k-points): 64 s on 16 vCPUs (AMD EPYC)."]}}